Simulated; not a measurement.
{"formula": "In2MoO4(TeO3)2", "space_group": "P2_1/c", "property": "point defect", "of": {"defect": "F on O's site", "site": ["O", "4e", 0.0824, 0.0486, 0.3256]}, "method": {"name": "HSE06 supercell at one k-point, with the atoms held where r²SCAN+rVV10 left them after a search in PBEsol, and corrected for its size", "program": "VASP 6.6.1, with our DFT code for the band gap and the permittivities, and pydefect 0.10.1 for the correction", "known_error": "Twenty donors' levels were 0.13 eV from measured ones on average, but the eight deeper than 0.1 eV were 0.3 off and the worst 1.2."}, "notes": ["VASP then ran HSE06 on three of the defect's structures and on the perfect cell, with the atoms held. Those are the states that were stable in r²SCAN or might become so, and the hybrid hasn't tested any other charge. The valence-band top is the perfect cell's highest level, moved by r²SCAN's step from its k-point to the true top, and the gap of 3.9 eV is HSE06's by our DFT code. These values leave out spin–orbit coupling, which hardly changes the ground state's gap.", "Only the nearest neighbours are listed, so longer bonds may be left out.", "The remaining notes are on the crystal's structure and ground state.", "In a wide-gap oxide of Ti, V, Nb, Ta, Mo or W, the gap in r²SCAN+rVV10 is typically 0 to 15% below the measured edge of absorption, by our tests."], "caution": "Some of these results are doubtful; see the notes after them.", "values": {"host_band_gap_eV": 3.92, "stable_charges": [1, 0, -1], "transition_levels": [{"charges": "+1/0", "above_valence_band_eV": 3.36, "below_conduction_band_eV": 0.56}, {"charges": "0/-1", "above_valence_band_eV": 3.74, "below_conduction_band_eV": 0.18}]}, "structure": {"cell": {"a": 11.97, "b": 5.342, "c": 16.881, "beta": 131.83}, "sites": [["In", "4e", 0.0312, 0.2079, 0.1863], ["In", "4e", 0.1811, 0.7408, 0.1252], ["Mo", "4e", 0.3304, 0.7303, 0.3924], ["Te", "4e", 0.1879, 0.1945, 0.4657], ["Te", "4e", 0.3923, 0.2346, 0.7649], ["O", "4e", 0.0163, 0.1044, 0.9153], ["O", "4e", 0.0824, 0.0486, 0.3256], ["O", "4e", 0.1023, 0.5926, 0.9791], ["O", "4e", 0.189, 0.5306, 0.3732], ["O", "4e", 0.2067, 0.0759, 0.7186], ["O", "4e", 0.2549, 0.5686, 0.779], ["O", "4e", 0.2757, 0.0848, 0.134], ["O", "4e", 0.393, 0.5825, 0.9989], ["O", "4e", 0.3973, 0.5571, 0.2021], ["O", "4e", 0.48, 0.5783, 0.418]], "relaxed_in": "r²SCAN+rVV10", "starting_structure": "a measured one from the Crystallography Open Database"}, "ground_state": {"method": "r²SCAN+rVV10", "program": "our DFT code", "energy_above_hull_meV_per_atom": 0, "magnetic_order": "none"}, "notes_on_the_results": {"notes": ["Charges from +1 to −1 were calculated, in a supercell of 120 atoms whose images lie 10.7 Å apart. There, at one mean-value k-point, away from Γ, VASP relaxed twelve defect structures with PBEsol, and then, with r²SCAN+rVV10, the best at each charge that the defect held. A relaxation stops, often at its first step in the second functional, once it is predicted to gain under 4 meV more in the first or 8 meV in the second, and that gain is counted. One that runs out of steps may have up to 50 meV left. The size correction (after Kumagai and Oba) uses a static permittivity of 11.9 to 19.5 by axis. Of three sites it is on the one that is lowest at a charge of +1, by 0.02 and 0.19 eV in PBEsol. Its other charges were started only there, and on another site its levels may differ. Of the ten sites that O has, only three were calculated.", "As the Fermi level rises through the gap, the defect's charge goes from +1 to 0, then −1. (+1/0) lies 3.36 eV above the valence-band top and 0.56 eV below the conduction-band bottom. (0/−1) lies 3.74 eV above the valence-band top and 0.18 eV below the conduction-band bottom.", "Counting from the valence-band top, the study from r²SCAN+rVV10's energies, in the same gap, has (+1/0) at 3.10 eV; (0/−1) unsettled at 3.84 eV. That study's energy at a charge of 0 isn't plain r²SCAN's, whose self-interaction tends to spread a carrier. The trapped electron's energy is taken from its orbital, as calculated in the same structure without that carrier.", "At a charge of +1, it has 2 In at 2.27 Å, 1 Te at 2.31 Å and 4 O at 2.56 to 2.72 Å, where O had 1 Te at 1.95 Å, 2 In at 2.17 to 2.20 Å and 4 O at 2.55 to 2.74 Å. At a charge of 0, with one unpaired electron and 86% of the atoms' spin on one Mo, it has 2 In at 2.25 to 2.27 Å, 1 Te at 2.29 Å and 4 O at 2.58 to 2.73 Å, where O had 1 Te at 1.95 Å, 2 In at 2.17 to 2.20 Å and 4 O at 2.55 to 2.74 Å. At a charge of −1, it has 2 In at 2.14 to 2.18 Å, 1 Mo at 2.28 Å and 4 O at 2.41 to 2.60 Å, where O had 1 Te at 1.95 Å, 2 In at 2.17 to 2.20 Å and 1 O at 2.70 Å, and lies 1.2 Å off the site.", "With self-interaction taken out, the study in r²SCAN traps an electron 0.82 eV from the conduction-band bottom, at a charge of 0. Methods can differ by half an eV or more on such a carrier, even on one structure.", "In the study in r²SCAN, the last electron at a charge of −1 is bound hardly more deeply, if at all, than one that traps itself in the perfect crystal, which gains 0.64 eV with its self-interaction avoided. So it may belong or pass to the host, and that charge may not be stable. In such a compound of Mo, HSE06's gap may be too wide as well as too narrow, and the levels' depths err with it."]}, "run_times": {"this_property": ["Our DFT code, r²SCAN single point, 2 runs (60 atoms): 42 s (60 k-points) and 2.1 min (12 k-points) on 16 vCPUs (Intel Xeon).", "Our DFT code, r²SCAN single point with band energies, 4 runs (60 atoms): from 67 s (12 k-points, bands at 37 k-points) to 91 s (12 k-points, bands at 20 k-points) on 16 vCPUs (Intel Xeon), summing to 5.1 min.", "Our DFT code, HSE06 single point with band energies (60 atoms, 8 k-points, bands at 1 k-point): 3.9 min on 32 vCPUs (Intel Xeon).", "Our DFT code, r²SCAN DFPT Γ-point phonons, permittivity and Born charges with their ground state (60 atoms, 12 k-points, 144-point k-mesh for the field's response in a reduced basis): 2.1 h on 32 vCPUs (Intel Xeon).", "pydefect, finite-size charge corrections, 16 runs: 2 to 4 s each on 4 vCPUs (Intel Xeon), summing to 43 s.", "Its runs, timed or not, include those on the perfect crystal, and the semilocal search for the defect's structures."]}}